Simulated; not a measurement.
{"formula": "BaGa2As2", "space_group": "P2_1/c", "property": "point defect", "of": {"defect": "Se on As's site", "site": ["As", "4e", 0.2881, 0.1106, 0.9695]}, "method": {"name": "r²SCAN+rVV10 supercell at one k-point, searched from several starting structures in PBEsol, corrected for its size, and set against HSE06's band edges", "program": "VASP 6.6.1, with our DFT code for the band edges and the permittivity, and pydefect 0.10.1 for the correction", "known_error": "Twenty donors' levels were 0.15 eV from measured ones on average, but the seven deeper than 0.1 eV were 0.4 off and the worst 1.4; formation energies were 0.5 eV off for Schottky and Frenkel pairs, nearly all in halides, and a like calculation of neutral oxygen vacancies was 0.8 eV off."}, "notes": ["Charges from +1 to −3 were calculated, in a supercell of 60 atoms whose images lie 9.9 Å apart. There, at one mean-value k-point, away from Γ, VASP relaxed 21 defect structures with PBEsol, and then, with r²SCAN+rVV10, the best at each charge that the defect held. A relaxation stops, often at its first step in the second functional, once it is predicted to gain under 4 meV more in the first or 8 meV in the second, and that gain is counted. One that runs out of steps may have up to 50 meV left. The size correction (after Kumagai and Oba) uses a static permittivity of 18 to 21 by axis. Of two sites it is on the one that is lowest at a charge of +1, by 0.05 eV in PBEsol. Its other charges were started only there, and on another site its levels may differ.", "The remaining notes are on the crystal's structure and ground state.", "The gap in r²SCAN+rVV10 is typically 20 to 30% too narrow, by our tests."], "caution": "Some of these results are doubtful; see the notes after them.", "values": {"host_band_gap_eV": 1.73, "stable_charges": [1, -1], "further_charges_may_be_stable": true, "transition_levels": [{"charges": "+1/-1", "above_valence_band_eV": 1.34, "below_conduction_band_eV": 0.39}], "formation_energy_with_fermi_level_at_valence_band_top_eV": {"+1": 0.46, "-1": 3.15, "-2": 4.95, "-3": 6.8}, "formation_energy_with_fermi_level_in_mid_gap_eV": 1.32, "growth_for_these_energies": {"favours_the_defect": "most", "chemical_potentials_from_elements_at_0_K_eV": {"Se": -2.48, "As": -0.8}, "in_equilibrium_with": ["solid GaAs from the Materials Project", "solid BaGa₄ from the Materials Project", "solid BaSe from the Materials Project"]}}, "structure": {"cell": {"a": 7.475, "b": 9.888, "c": 7.627, "beta": 115.39}, "sites": [["Ba", "4e", 0.0867, 0.1009, 0.2808], ["Ga", "4e", 0.4378, 0.0137, 0.7593], ["Ga", "4e", 0.4446, 0.7101, 0.8691], ["As", "4e", 0.2351, 0.6805, 0.0488], ["As", "4e", 0.2881, 0.1106, 0.9695]], "relaxed_in": "r²SCAN+rVV10", "starting_structure": "a measured one from the Crystallography Open Database"}, "ground_state": {"method": "r²SCAN+rVV10", "program": "our DFT code", "energy_above_hull_meV_per_atom": 0, "magnetic_order": "none"}, "notes_on_the_results": {"notes": ["Aligned by the mean electrostatic potential, HSE06's valence-band top lies 0.13 eV below r²SCAN+rVV10's, and its conduction-band bottom 0.15 eV above r²SCAN+rVV10's, whose gap is 1.45 eV with the supercell's settings. Unless it is said below, a deep level stays put while those edges move, so its depth changes by that edge's shift.", "The level (+1/−1) takes more than one electron at once, but there the charge 0 lies 0.03 eV higher with its electron self-trapped (and its self-interaction taken out), so near that a negative U isn't shown.", "At a charge of +1, it has 3 Ga at 2.59 to 2.69 Å, where As had 3 Ga at 2.51 to 2.56 Å. At a charge of −1, it has 1 Ga at 2.42 Å, where As had 3 Ga at 2.51 to 2.56 Å (of which 2 Ga are now 3.26 to 3.33 Å away), and lies 1.0 Å off the site.", "At a charge of −3 it or the atoms near it can rearrange, but the best such structure that was found misses being stable by 0.19 eV where it comes nearest: it has 1 Ga at 2.41 Å, where As had 3 Ga at 2.51 to 2.56 Å (of which 2 Ga are now 3.15 to 3.46 Å away), and lies 1.2 Å off the site.", "The following capture's numbers are only for information, and aren't settled, since one of its two states is never stable. At a charge of 0 the defect can capture a hole from the valence-band top, which frees 1.37 eV. The atoms then move, by 5.7 amu^½ Å in mass-weighted distance, and give 0.43 eV to phonons, so the emission peaks at 0.94 eV. Of that relaxation, 0.05 eV is the correction for the cell's size, mostly for the ions' polarisation beyond it. The motion and its forces are only those within the cell. By the forces that set off that motion, the phonons' mean energy is 16 meV, and so the Huang–Rhys factor is 27. That makes the band 0.20 eV wide at half its height in the cold, and 0.36 eV at 300 K. The two states' parabolas cross 0.51 eV up, which is the classical barrier to capture without light. Any error in HSE06's gap passes into these energies. This capture is at the level (+1/0), 1.37 eV above the valence-band top and 0.36 eV below the conduction-band bottom. That isn't among the levels above, since the state at a charge of 0 misses being stable by 0.03 eV where it comes nearest. In that state the electron traps itself. 28% of its orbital is on one Ga, with 11% on another Ga, 9% on one Se, 9% on one As and 6% on one Ba nearby. The first Ga's bond to Ga, of 2.48 Å, shortens by 0.04 Å, its 2 bonds to As, of 2.48 Å, lengthen by 0.01 Å, and its bond to Se, of 2.69 Å, lengthens by 0.35 Å.", "With the Fermi level at the valence-band top, the formation energy is 1.83 eV at a charge of 0. By these runs that charge is never stable.", "At a charge of −2, where it isn't stable, the last carriers may be the band's own, which only so small a cell holds near the defect. Only the nearest neighbours are listed, so longer bonds may be left out.", "The remaining notes are on the crystal's structure and ground state.", "Learned potentials relaxed some other structures of this formula and put them higher, and DFT didn't calculate them, so one may still be lower."]}, "run_times": {"this_property": ["Our DFT code, r²SCAN single point, 2 runs (20 atoms): 14 s (3×3×3 k-mesh) and 37 s (90 k-points) on 4 vCPUs.", "Our DFT code, r²SCAN single point with band energies, 4 runs (20 atoms): from 20 s (3×3×3 k-mesh, bands at 26 k-points) to 63 s (3×3×3 k-mesh, bands at 44 k-points) on 4 vCPUs, summing to 2.4 min.", "Our DFT code, r²SCAN single point with band energies, 2 runs (20 atoms, 3×3×3 k-mesh): 9 s (bands at 17 k-points) and 13 s (bands at 44 k-points) on 16 vCPUs (AMD EPYC).", "Our DFT code, HSE06 single point with band energies (20 atoms, 3×3×3 k-mesh, bands at 4 k-points): 3.0 min on 32 vCPUs (AMD EPYC).", "Our DFT code, r²SCAN DFPT Γ-point phonons, permittivity and Born charges with their ground state (20 atoms, 45 k-points, 144-point k-mesh for the density and further k-points of its own for the field's response): 14 s on one H100 GPU.", "pydefect, finite-size charge corrections, 33 runs: 2 to 4 s each on 4 vCPUs (AMD EPYC), summing to 98 s.", "Its runs, timed or not, include those on the perfect crystal, and any on an element, but not those behind its hull of competing phases."]}}